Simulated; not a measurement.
{"formula": "Zn4B2S6O25", "space_group": "P-3", "property": "orbital make-up of the electronic states", "method": {"name": "r²SCAN, with Löwdin's projections of the states", "program": "our DFT code", "known_error": "In our tests on 61 crystals, our DFT code and VASP agreed within 0.05 eV on a centre and 1 point on a share nine times in ten, but another choice of orbitals often changes a share by 10 to 60% of itself, and typically moves a centre by 0.1 eV, or by 0.3 for an early metal's d and 0.7 for a metal's p."}, "notes": ["Our DFT code projects the states on free atoms' orbitals, made orthogonal by Löwdin's method, and our own script averages over energy, so counts and shares are approximate.", "A shell's centre is the mean energy of the middle 80% of its filled states, over all its element's atoms, and its marks are the means around their 10% and 90% points. Its count includes its share of the bonds, so a formally empty shell has one too.", "In our tests against measurement (in arXiv:1505.05245 and arXiv:2007.11150), r²SCAN put the d states of Zn and Cd 1.6 to 3.2 eV too high.", "Energies are from the valence-band top, and states are counted down to −12 eV, or −17 for Zn 3d. A shell may have gaps between its marks, so its centre is a mean and needn't be a level. Weight in a distant band can pull a mark far out, and the centre too.", "The shares of the highest filled and the lowest empty state are means over any states that are degenerate with them. Those within 0.3 eV can differ, since a flatter band nearby can outweigh that state.", "The remaining notes are on the crystal's structure and ground state.", "The gap in r²SCAN is typically 20 to 30% too narrow, by our tests."], "caution": "Some of these results are doubtful; see the notes after them.", "structure": {"cell": {"a": 8.004, "c": 7.501}, "sites": [["Zn", "2d", "1/3", "2/3", 0.0418], ["Zn", "2d", "1/3", "2/3", 0.4501], ["B", "2c", 0, 0, 0.1797], ["S", "6g", 0.0402, 0.3514, 0.7479], ["O", "1a", 0, 0, 0], ["O", "6g", 0.0596, 0.8664, 0.2613], ["O", "6g", 0.1187, 0.6035, 0.2466], ["O", "6g", 0.1571, 0.4187, 0.9096], ["O", "6g", 0.1524, 0.4268, 0.5854]], "relaxed_in": "r²SCAN", "starting_structure": "a calculated one from the Open Quantum Materials Database"}, "values": {"filled_shells": {"Zn 3d": {"electrons_per_atom": 10.0, "centre_eV": -3.96, "lower_mark_eV": -5.4, "upper_mark_eV": -2.2}, "B 2p": {"electrons_per_atom": 1.2, "centre_eV": -7.26, "lower_mark_eV": -10.2, "upper_mark_eV": -2.7}, "S 3p": {"electrons_per_atom": 1.2, "centre_eV": -6.56, "lower_mark_eV": -8.5, "upper_mark_eV": -3.2}, "O 2p": {"electrons_per_atom": 4.9, "centre_eV": -3.29, "lower_mark_eV": -7.9, "upper_mark_eV": -0.6}}, "shares_within_0.3_eV_of_the_valence_band_top_percent": {"O 2p": 95, "Zn 3d": 3, "B 2p": 1, "the rest": 1}, "shares_within_0.3_eV_of_the_conduction_band_bottom_percent": {"O 2p": 10, "the rest": 90}, "shares_of_the_highest_filled_state_percent": {"O 2p": 95, "Zn 3d": 4, "the rest": 1}, "shares_of_the_lowest_empty_state_percent": {"O 2p": 8, "the rest": 92}}, "ground_state": {"method": "r²SCAN", "program": "our DFT code", "energy_above_hull_meV_per_atom": 0, "magnetic_order": "none"}, "notes_on_the_results": {"notes": ["What a shell has below the lowest energy that is counted, as in the 2s bands of N, O and F, is left out, so its count can be short. That limit may run through a band here, so the marks and centres of B 2p may depend on it.", "The rest of the states lies in shells that aren't named, such as most elements' outer s, or in no orbital, as between the atoms. At the conduction-band bottom it is so large that the named shells are a poor description. Most metals' empty p shells aren't projected on, so their neighbours' counts and shares take in part of that weight."]}, "run_times": {"this_property": ["Our DFT code, r²SCAN single point with density of states (37 atoms, 4×4×4 k-mesh, 8×8×8 k-mesh for the density of states): 53 s on 16 vCPUs (AMD EPYC)."]}}